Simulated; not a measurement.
{"formula": "Sc3IrGa3Si2", "space_group": "P-62m", "property": "electric field gradients and quadrupole couplings", "method": {"name": "r²SCAN", "program": "dft", "known_error": "These runs use's own PAW data, which differ from the ground state's."}, "notes": ["The gradients are for atoms at rest. Vzz is the tensor's principal value of largest size. A coupling is the size of eQVzz/h, for the isotope's tabulated quadrupole moment Q (Stone, IAEA, INDC(NDS)-0833, 2021).", "Spin–orbit coupling is left out, which can move the gradients at and beside Ir. In our tests it moved some heavy elements' by next to nothing, and Bi's in Bi₂Se₃ by over half."], "caution": "Some of these results are doubtful; see the notes after them.", "structure": {"cell": {"a": 6.591, "c": 4.04}, "sites": [["Sc", "3f", 0.4159, 0, 0], ["Ir", "1a", 0, 0, 0], ["Ga", "3g", 0.7548, 0, 0.5], ["Si", "2d", "1/3", "2/3", 0.5]], "relaxed_in": "r²SCAN", "starting_structure": "a calculated one from the Alexandria database"}, "values": {"sites": {"Sc": {"Vzz_1e21_V_per_m2": 1.59, "asymmetry": 0.42, "isotope": "45Sc", "quadrupole_coupling_size_MHz": 8.44, "highest_NQR_line_MHz": 1.78}, "Ir": {"Vzz_1e21_V_per_m2": 5.81, "asymmetry": 0.0, "Vzz_axis": "along c", "isotope": "191Ir", "quadrupole_coupling_size_MHz": 115, "highest_NQR_line_MHz": 57.4}, "Ga": {"Vzz_1e21_V_per_m2": -8.17, "asymmetry": 0.46, "isotope": "69Ga", "quadrupole_coupling_size_MHz": 33.8, "highest_NQR_line_MHz": 17.5}, "Si": {"Vzz_1e21_V_per_m2": -2.97, "asymmetry": 0.0}}}, "ground_state": {"method": "r²SCAN", "program": "dft", "energy_above_hull_meV_per_atom": 9, "magnetic_order": "none"}, "notes_on_the_results": {"notes": ["By Löwdin's projections in the DFT code, Ir's d orbitals hold 8.10 electrons, and dxy + dx²−y² − (dxz + dyz)/2 − dz² is +0.14, with z along the axis of Vzz. These counts move charge from anions to cations, so they compare only between sites with like neighbours, and to about 0.03 electron. A positive imbalance makes Vzz more positive, but uneven p orbitals, which aren't counted, often outweigh it.", "The gradient at Ir is less sure than the known error says.", "At Sc, Ga and Si, a coarser mesh of k-points may change the gradient by up to a quarter, or by 0.04 × 10²¹ V/m² where it is small."]}, "run_times": {"this_property": ["r²SCAN single point with electric field gradients (9 atoms, 3,380 k-points): 2.4 min on 4 vCPUs (Intel Xeon).", "r²SCAN single point with electric field gradients on a coarser k-mesh as a check (9 atoms, 1,600 k-points): 26 s on 4 vCPUs (Intel Xeon).", "r²SCAN single point (9 atoms, 768 k-points): 28 s on 4 vCPUs (AMD EPYC).", "Together these used 13 vCPU-minutes."]}}